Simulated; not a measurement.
{"formula": "CdSnBr4", "space_group": "C2/m", "property": "effective masses", "method": {"name": "r²SCAN+rVV10 without spin–orbit coupling or phonons, as the bare bands' conductivity masses, averaged over each edge's carriers at 300 K", "program": "The DFT code and BoltzTraP2 26.3.1", "known_error": "In our tests against HSE06 with spin–orbit coupling, r²SCAN's mean masses were 8% off for the electrons of 12 semiconductors and 13% off for the holes of nine, which were mostly too light."}, "notes": ["The layers lie in the bc plane.", "A carrier's mass is the harmonic mean over directions.", "The distance to the next band is the least at one k-point, among the states within 0.1 eV of the edge.", "Spin–orbit coupling on its heavy atoms can change the masses markedly.", "Coordinates of k are in the reciprocal axes of the conventional cell.", "The remaining notes are on the crystal's structure and ground state.", "The gap of a halide in r²SCAN+rVV10 is typically 25 to 35% too narrow, by our tests."], "values": {"electron_mass_mₑ": 0.58, "electron_masses_by_direction_mₑ": {"along b": 0.38, "at 11° from the normal to the ab plane": 0.51, "at 11° from a": 1.6}, "electron_mass_within_layers_mₑ": 0.45, "electron_density_of_states_mass_mₑ": 0.73, "effective_density_of_conduction_states_at_300_K_per_cm3": 1.6e+19, "conduction_bottom_at": "Γ", "distance_to_the_next_conduction_band_eV": 0.34, "hole_mass_mₑ": 0.9, "hole_masses_by_direction_mₑ": {"at 5° from the normal to the ab plane": 0.51, "along b": 1.3, "at 5° from a": 1.7}, "hole_mass_within_layers_mₑ": 0.8, "hole_density_of_states_mass_mₑ": 0.98, "effective_density_of_valence_states_at_300_K_per_cm3": 2.4e+19, "valence_top_at": "zone-boundary point k = (0, 0, 0.5)", "distance_to_the_next_valence_band_eV": 1.38}, "structure": {"cell": {"a": 14.435, "b": 4.108, "c": 7.283, "beta": 119.31}, "sites": [["Cd", "2a", 0, 0, 0], ["Sn", "2d", 0, 0.5, 0.5], ["Br", "4i", 0.1295, 0, 0.8174], ["Br", "4i", 0.3745, 0, 0.7269]], "relaxed_in": "r²SCAN+rVV10", "starting_structure": "a calculated one, made by putting other elements into a structure from the Materials Project or the Crystallography Open Database and relaxing it with the learned potential PET-OMat"}, "ground_state": {"method": "r²SCAN+rVV10", "program": "dft", "energy_above_hull_meV_per_atom": 39, "magnetic_order": "none"}, "run_times": {"this_property": ["r²SCAN+rVV10 single point with band energies (6 atoms, 48 k-points, bands at 85 k-points): 15 s on 4 vCPUs (Intel Xeon).", "r²SCAN+rVV10 single point with band energies, 4 runs (6 atoms, 48 k-points): from 4 s (bands at 260 k-points) to 8 s (bands at 320 k-points) on 16 vCPUs, summing to 22 s.", "BoltzTraP2, band interpolation and Boltzmann transport (6 atoms, 3 bands, 597 irreducible k-points): 7 s on 4 vCPUs (AMD EPYC).", "Together these used 7.3 vCPU-minutes."]}}